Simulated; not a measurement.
{"material": "amorphous Ba₀.₆La₀.₄O₁.₂ on InGaAs₂", "family": "amorphous insulators on silicon, germanium and other cubic channels", "design": {"channel": "InGaAs2", "host": "Ba", "guest": "La", "share": 0.4, "nitrogen": 0}, "what": "one periodic stack of amorphous Ba₀.₆La₀.₄O₁.₂ and InGaAs₂(001), with two interfaces", "formula": "Ba33Ga24In24La22As40O78", "method": "A stack is periodic, with two abrupt interfaces on InGaAs₂(001), and has no native oxide, interlayer, hydrogen or fixed charge. Both of the channel's faces end in Ga and In. The insulator has just enough extra anions to take the electrons of the faces' cut bonds. The channel is an unstrained, ordered cell of eight atoms, and not a random alloy. The insulator was melted and quenched between the faces by the learned potential PET-MAD, with every mass set to 25 u, under restraints that keep the channel whole, its back bonds free of anions, the anions apart and the film unpolarised. Then r²SCAN relaxed it for up to about eight steps at one k-point, with the channel's inner planes held, and lined up the two sides by the potentials at their atoms. The insulator's edges are medians over 6 cells of the glass alone, which PET-MAD quenched and r²SCAN relaxed. They are from PBE0 with 1/ε∞ of exact exchange, in one snapshot of PET-MAD's zero-point and 300 K vibrations. The channel's edges are HSE06's at r²SCAN's lattice, with the valence edge raised as spin–orbit coupling raises r²SCAN's. The code is our DFT code, but for the channel's lattice and spin–orbit shift and the glass's ε∞, which are VASP's.", "check_against_measurements": {"summary": "This method failed its check, against internal photoemission from one group on 12 channels and photoemission from seven groups on silicon. Between channels, a change in the insulator's conduction edge over the channel's valence edge was 0.68 eV off (root mean square), where 0.5 was allowed and predicting no change gives 0.70. A change of insulator was 0.69 eV off for electrons, against 0.64, and 0.87 for holes, against 0.92. Without silica, both were about twice as far off as predicting no change. Against internal photoemission, the conduction edges of insulators other than silica lay 0.5 eV too low on silicon, on average, and 0.5 eV too high on germanium. Barriers for holes were 0.7 eV too high on average, and Al₂O₃'s and HfO₂'s on silicon 0.9 to 2.3 eV too high. Nine of the alloy channels weren't compared, SiGe among them. The channel's gap, which the barrier for electrons subtracts, is unchecked, as are the density, the permittivity and the bonds.", "properties": {}}, "caveats": ["The potential feels no long-range field, and it sets where the ions near the interface end up, and so the interface's dipole. Melting eight pairs again in r²SCAN moved their mean barriers by up to 0.7 eV, and the standard errors leave that out.", "A stack has a gap if r²SCAN gives it over 0.3 eV at its one k-point. The others are averaged in, and the mean is unsound if they are the majority.", "By our own rule, a cell is partly crystallised if its cations' strongest Bragg peak is over half a perfect crystal's. Glassy ones have 0.15 to 0.4 of it, and some lie between.", "The hybrid's gaps of these glasses can miss those of real films by about 2 eV either way. Silica's is 9.9 eV against a measured 8.9 (Afanas'ev and Stesmans, 2000)."], "this_stack": {"electron_barrier_ev": 1.804, "hole_barrier_ev": 1.788, "r2scan_gap_at_one_k_point_ev": 1.633}, "mean_of_all_stacks": {"electron_barrier_ev": 1.946, "hole_barrier_ev": 1.646, "percent_with_a_gap": 100.0}, "partly_crystallised": false, "strongest_bragg_peak_of_the_cations": 0.245, "mean_atom_of_the_channel_faces": {"bonds_to_insulator_anions": 2.0, "bonds_to_insulator_cations": 0.0, "bonds_along_the_face": 0.0, "share_with_under_four_bonds": 0.0}, "largest_force_left_ev_angstrom": 0.36, "quench_ps": 13.8, "structure_from_learned_potential": {"lattice_angstrom": [[11.782, 0.0, 0.0], [0.0, 11.782, 0.0], [0.0, 0.0, 37.818]], "sites_fractional": [["Ga", 0.9877, 0.9938, 0.386], ["In", 0.2657, 0.2744, 0.3963], ["Ga", 0.0342, 0.514, 0.3885], ["In", 0.2371, 0.7454, 0.3923], ["Ga", 0.5181, 0.0106, 0.39], ["In", 0.732, 0.2237, 0.3903], ["Ga", 0.4828, 0.48, 0.3941], ["In", 0.7773, 0.779, 0.3841], ["As", 0.1251, 0.3718, 0.351], ["As", 0.3827, 0.1283, 0.3553], ["As", 0.1147, 0.8735, 0.3502], ["As", 0.39, 0.6301, 0.3554], ["As", 0.6117, 0.3709, 0.3531], ["As", 0.8876, 0.1339, 0.35], ["As", 0.617, 0.8791, 0.3489], ["As", 0.8893, 0.62, 0.3515], ["Ga", 0.004, 0.2546, 0.3108], ["In", 0.2522, 0.0025, 0.3128], ["Ga", 0.0017, 0.749, 0.311], ["In", 0.257, 0.5064, 0.3127], ["Ga", 0.4985, 0.2491, 0.3125], ["In", 0.7533, 0.0043, 0.3107], ["Ga", 0.5001, 0.7496, 0.3121], ["In", 0.7467, 0.4968, 0.3125], ["As", 0.1151, 0.125, 0.2726], ["As", 0.385, 0.375, 0.2726], ["As", 0.1151, 0.625, 0.2726], ["As", 0.385, 0.875, 0.2726], ["As", 0.6151, 0.125, 0.2726], ["As", 0.885, 0.375, 0.2726], ["As", 0.6151, 0.625, 0.2726], ["As", 0.885, 0.875, 0.2726], ["Ga", 0.0, 0.0, 0.2336], ["In", 0.25, 0.25, 0.2336], ["Ga", 0.0, 0.5, 0.2336], ["In", 0.25, 0.75, 0.2336], ["Ga", 0.5, 0.0, 0.2336], ["In", 0.75, 0.25, 0.2336], ["Ga", 0.5, 0.5, 0.2336], ["In", 0.75, 0.75, 0.2336], ["As", 0.1151, 0.375, 0.1947], ["As", 0.385, 0.125, 0.1947], ["As", 0.1151, 0.875, 0.1947], ["As", 0.385, 0.625, 0.1947], ["As", 0.6151, 0.375, 0.1947], ["As", 0.885, 0.125, 0.1947], ["As", 0.6151, 0.875, 0.1947], ["As", 0.885, 0.625, 0.1947], ["Ga", 0.0, 0.25, 0.1558], ["In", 0.25, 0.0, 0.1558], ["Ga", 0.0, 0.75, 0.1558], ["In", 0.25, 0.5, 0.1558], ["Ga", 0.5, 0.25, 0.1558], ["In", 0.75, 0.0, 0.1558], ["Ga", 0.5, 0.75, 0.1558], ["In", 0.75, 0.5, 0.1558], ["As", 0.1151, 0.125, 0.1168], ["As", 0.385, 0.375, 0.1168], ["As", 0.1151, 0.625, 0.1168], ["As", 0.385, 0.875, 0.1168], ["As", 0.6151, 0.125, 0.1168], ["As", 0.885, 0.375, 0.1168], ["As", 0.6151, 0.625, 0.1168], ["As", 0.885, 0.875, 0.1168], ["Ga", 0.0052, 0.995, 0.0777], ["In", 0.2516, 0.2503, 0.0774], ["Ga", 0.9985, 0.5019, 0.0788], ["In", 0.2524, 0.7475, 0.0765], ["Ga", 0.504, 0.0007, 0.0778], ["In", 0.7518, 0.2485, 0.0768], ["Ga", 0.4985, 0.5012, 0.0778], ["In", 0.7517, 0.7498, 0.0762], ["As", 0.1209, 0.3871, 0.0401], ["As", 0.3941, 0.1291, 0.0369], ["As", 0.1188, 0.8734, 0.0358], ["As", 0.3921, 0.6247, 0.0358], ["As", 0.6169, 0.383, 0.0385], ["As", 0.8909, 0.117, 0.0387], ["As", 0.6244, 0.8858, 0.0361], ["As", 0.8869, 0.6219, 0.0367], ["Ga", 0.9951, 0.2631, 0.0062], ["In", 0.2872, 0.9737, 0.0013], ["Ga", 0.0127, 0.7313, 0.9964], ["In", 0.2304, 0.5306, 0.9974], ["Ga", 0.5289, 0.2428, 0.9989], ["In", 0.7423, 0.0243, 0.9941], ["Ga", 0.503, 0.7668, 0.9992], ["In", 0.7701, 0.4787, 0.9975], ["O", 0.4684, 0.2898, 0.9566], ["O", 0.1009, 0.3174, 0.7433], ["O", 0.242, 0.3026, 0.5783], ["O", 0.3821, 0.8427, 0.98], ["O", 0.4675, 0.9323, 0.4284], ["O", 0.3826, 0.3858, 0.4161], ["O", 0.9176, 0.1259, 0.6555], ["Ba", 0.6105, 0.3677, 0.5669], ["Ba", 0.4737, 0.1407, 0.8837], ["O", 0.6155, 0.8438, 0.5014], ["Ba", 0.81, 0.0187, 0.874], ["O", 0.1764, 0.0864, 0.8141], ["Ba", 0.811, 0.8041, 0.5389], ["O", 0.4532, 0.5, 0.5817], ["O", 0.3755, 0.8493, 0.5567], ["O", 0.0679, 0.0464, 0.4237], ["Ba", 0.2794, 0.4735, 0.8682], ["La", 0.9012, 0.3703, 0.7184], ["La", 0.5285, 0.7544, 0.8553], ["La", 0.1004, 0.1712, 0.8678], ["Ba", 0.0177, 0.9612, 0.6194], ["Ba", 0.6415, 0.5509, 0.7455], ["Ba", 0.2373, 0.0798, 0.6998], ["Ba", 0.2019, 0.19, 0.5178], ["O", 0.8855, 0.4588, 0.7725], ["La", 0.871, 0.0189, 0.7018], ["O", 0.6276, 0.2089, 0.5201], ["La", 0.2662, 0.5023, 0.5829], ["O", 0.1205, 0.6256, 0.4079], ["O", 0.0801, 0.2246, 0.9671], ["O", 0.8441, 0.9696, 0.4917], ["O", 0.5764, 0.3118, 0.7603], ["O", 0.5124, 0.7563, 0.6238], ["O", 0.4683, 0.055, 0.5999], ["Ba", 0.0885, 0.8023, 0.838], ["La", 0.3666, 0.2132, 0.6185], ["Ba", 0.3075, 0.8292, 0.9197], ["La", 0.7634, 0.2558, 0.9344], ["Ba", 0.3513, 0.6301, 0.7737], ["O", 0.7372, 0.4482, 0.6924], ["O", 0.422, 0.6312, 0.8887], ["O", 0.5602, 0.2806, 0.6259], ["La", 0.6924, 0.1555, 0.7783], ["O", 0.7843, 0.2896, 0.4381], ["O", 0.0451, 0.3041, 0.8235], ["Ba", 0.8328, 0.1624, 0.5271], ["Ba", 0.8383, 0.341, 0.8416], ["O", 0.3991, 0.0686, 0.7476], ["Ba", 0.5246, 0.6856, 0.5612], ["O", 0.0291, 0.9925, 0.8829], ["O", 0.1107, 0.6345, 0.9733], ["O", 0.8864, 0.3501, 0.9827], ["O", 0.2317, 0.0638, 0.6313], ["Ba", 0.0713, 0.6536, 0.6409], ["La", 0.7041, 0.9363, 0.4542], ["Ba", 0.5331, 0.2562, 0.4614], ["O", 0.0529, 0.0085, 0.7345], ["O", 0.5778, 0.7061, 0.962], ["O", 0.6764, 0.9836, 0.6761], ["O", 0.9486, 0.8453, 0.675], ["La", 0.2738, 0.2382, 0.9545], ["O", 0.2636, 0.2472, 0.8937], ["O", 0.1539, 0.6001, 0.7385], ["La", 0.1993, 0.7923, 0.5373], ["La", 0.3372, 0.9892, 0.8028], ["O", 0.2602, 0.7895, 0.4452], ["Ba", 0.0209, 0.0017, 0.9516], ["O", 0.7592, 0.6043, 0.5748], ["O", 0.7135, 0.8159, 0.8647], ["La", 0.9963, 0.249, 0.4421], ["La", 0.3528, 0.9031, 0.6165], ["O", 0.2325, 0.8252, 0.7838], ["Ba", 0.0119, 0.8592, 0.4619], ["O", 0.6815, 0.2119, 0.8823], ["La", 0.2751, 0.0067, 0.4496], ["Ba", 0.539, 0.3389, 0.6896], ["Ba", 0.8068, 0.4737, 0.6278], ["O", 0.1975, 0.2329, 0.4449], ["O", 0.9346, 0.2801, 0.8976], ["O", 0.0499, 0.5044, 0.5927], ["O", 0.8447, 0.1857, 0.7395], ["O", 0.9306, 0.8027, 0.9627], ["O", 0.0202, 0.6921, 0.5083], ["Ba", 0.1609, 0.5612, 0.4708], ["Ba", 0.5025, 0.0136, 0.5323], ["O", 0.3171, 0.2803, 0.6777], ["La", 0.2147, 0.4425, 0.6985], ["O", 0.3671, 0.8622, 0.683], ["O", 0.2633, 0.5662, 0.6489], ["O", 0.5606, 0.6938, 0.7992], ["O", 0.9888, 0.4476, 0.4304], ["Ba", 0.9337, 0.4998, 0.5414], ["O", 0.0226, 0.4322, 0.6711], ["O", 0.4066, 0.9136, 0.8611], ["O", 0.6259, 0.101, 0.4137], ["O", 0.681, 0.9764, 0.7589], ["O", 0.6533, 0.1699, 0.9821], ["O", 0.2545, 0.4437, 0.9496], ["O", 0.0016, 0.2737, 0.5004], ["O", 0.3837, 0.116, 0.4855], ["O", 0.5863, 0.7375, 0.707], ["Ba", 0.7218, 0.7982, 0.6426], ["O", 0.8352, 0.3123, 0.5849], ["O", 0.2531, 0.0286, 0.9495], ["O", 0.1732, 0.9657, 0.5004], ["O", 0.8061, 0.0465, 0.943], ["O", 0.563, 0.5299, 0.4321], ["O", 0.8081, 0.9309, 0.5916], ["O", 0.306, 0.4334, 0.8002], ["Ba", 0.7571, 0.8091, 0.7943], ["La", 0.4265, 0.6713, 0.6721], ["Ba", 0.4977, 0.5133, 0.9437], ["Ba", 0.0279, 0.436, 0.9373], ["Ba", 0.0401, 0.2909, 0.6192], ["La", 0.0831, 0.4751, 0.7902], ["O", 0.7316, 0.4854, 0.9434], ["O", 0.4208, 0.5173, 0.7151], ["Ba", 0.7019, 0.1112, 0.6203], ["La", 0.3936, 0.2755, 0.777], ["O", 0.8483, 0.1376, 0.8149], ["La", 0.0241, 0.159, 0.7776], ["La", 0.0885, 0.804, 0.7408], ["O", 0.2688, 0.6077, 0.5303], ["O", 0.9686, 0.7912, 0.7841], ["O", 0.8696, 0.9124, 0.4072], ["O", 0.1214, 0.5868, 0.8407], ["Ba", 0.4911, 0.7289, 0.4537], ["Ba", 0.7728, 0.5169, 0.4326], ["O", 0.4546, 0.1599, 0.8191], ["Ba", 0.7622, 0.724, 0.9316], ["O", 0.7202, 0.7446, 0.4351], ["O", 0.1628, 0.8067, 0.5976], ["La", 0.5377, 0.9265, 0.7153]]}, "structure_after_r2scan": {"lattice_angstrom": [[11.782, 0.0, 0.0], [0.0, 11.782, 0.0], [0.0, 0.0, 37.818]], "sites_fractional": [["Ga", 0.9874, 0.9957, 0.3873], ["In", 0.2563, 0.2811, 0.3976], ["Ga", 0.0206, 0.5142, 0.3867], ["In", 0.2314, 0.734, 0.3911], ["Ga", 0.5142, 0.0087, 0.39], ["In", 0.7254, 0.2242, 0.3913], ["Ga", 0.4814, 0.4789, 0.3935], ["In", 0.775, 0.7801, 0.3858], ["As", 0.1191, 0.3726, 0.3499], ["As", 0.3773, 0.1313, 0.3567], ["As", 0.1123, 0.8722, 0.3508], ["As", 0.39, 0.6289, 0.354], ["As", 0.6074, 0.3679, 0.3526], ["As", 0.8852, 0.1354, 0.3508], ["As", 0.6146, 0.8774, 0.3492], ["As", 0.8839, 0.6251, 0.3505], ["Ga", 0.002, 0.2529, 0.3109], ["In", 0.251, 0.0019, 0.3137], ["Ga", 0.0004, 0.7493, 0.311], ["In", 0.2552, 0.5043, 0.3129], ["Ga", 0.495, 0.2465, 0.3127], ["In", 0.7526, 0.0035, 0.3117], ["Ga", 0.4998, 0.7494, 0.3118], ["In", 0.7447, 0.4953, 0.313], ["As", 0.1151, 0.125, 0.2726], ["As", 0.385, 0.375, 0.2726], ["As", 0.1151, 0.625, 0.2726], ["As", 0.385, 0.875, 0.2726], ["As", 0.6151, 0.125, 0.2726], ["As", 0.885, 0.375, 0.2726], ["As", 0.6151, 0.625, 0.2726], ["As", 0.885, 0.875, 0.2726], ["Ga", 0.0, 0.0, 0.2336], ["In", 0.25, 0.25, 0.2336], ["Ga", 0.0, 0.5, 0.2336], ["In", 0.25, 0.75, 0.2336], ["Ga", 0.5, 0.0, 0.2336], ["In", 0.75, 0.25, 0.2336], ["Ga", 0.5, 0.5, 0.2336], ["In", 0.75, 0.75, 0.2336], ["As", 0.1151, 0.375, 0.1947], ["As", 0.385, 0.125, 0.1947], ["As", 0.1151, 0.875, 0.1947], ["As", 0.385, 0.625, 0.1947], ["As", 0.6151, 0.375, 0.1947], ["As", 0.885, 0.125, 0.1947], ["As", 0.6151, 0.875, 0.1947], ["As", 0.885, 0.625, 0.1947], ["Ga", 0.0, 0.25, 0.1558], ["In", 0.25, 0.0, 0.1558], ["Ga", 0.0, 0.75, 0.1558], ["In", 0.25, 0.5, 0.1558], ["Ga", 0.5, 0.25, 0.1558], ["In", 0.75, 0.0, 0.1558], ["Ga", 0.5, 0.75, 0.1558], ["In", 0.75, 0.5, 0.1558], ["As", 0.1151, 0.125, 0.1168], ["As", 0.385, 0.375, 0.1168], ["As", 0.1151, 0.625, 0.1168], ["As", 0.385, 0.875, 0.1168], ["As", 0.6151, 0.125, 0.1168], ["As", 0.885, 0.375, 0.1168], ["As", 0.6151, 0.625, 0.1168], ["As", 0.885, 0.875, 0.1168], ["Ga", 0.0053, 0.9949, 0.0774], ["In", 0.2509, 0.25, 0.0773], ["Ga", 0.9976, 0.5024, 0.0786], ["In", 0.2511, 0.748, 0.0763], ["Ga", 0.503, 0.0002, 0.0778], ["In", 0.7518, 0.2482, 0.0767], ["Ga", 0.4979, 0.5014, 0.0776], ["In", 0.751, 0.7498, 0.0761], ["As", 0.1182, 0.3858, 0.0407], ["As", 0.3897, 0.1246, 0.0378], ["As", 0.1178, 0.873, 0.0357], ["As", 0.3858, 0.621, 0.0361], ["As", 0.6163, 0.382, 0.0393], ["As", 0.8883, 0.1149, 0.0391], ["As", 0.6205, 0.8832, 0.0369], ["As", 0.8845, 0.6202, 0.0369], ["Ga", 0.9921, 0.2621, 0.0067], ["In", 0.2868, 0.9699, 0.9997], ["Ga", 0.0093, 0.7321, 0.9968], ["In", 0.2224, 0.5275, 0.9965], ["Ga", 0.5238, 0.24, 0.0013], ["In", 0.7384, 0.0202, 0.9949], ["Ga", 0.4988, 0.7615, 0.0002], ["In", 0.7675, 0.4767, 0.9971], ["O", 0.4611, 0.2928, 0.9604], ["O", 0.0802, 0.3077, 0.7446], ["O", 0.2198, 0.274, 0.5786], ["O", 0.384, 0.8403, 0.9784], ["O", 0.4628, 0.9303, 0.4282], ["O", 0.3699, 0.3989, 0.416], ["O", 0.8997, 0.0932, 0.6557], ["Ba", 0.5888, 0.3318, 0.5661], ["Ba", 0.4619, 0.1283, 0.8791], ["O", 0.6028, 0.8377, 0.5005], ["Ba", 0.7998, 0.0112, 0.8738], ["O", 0.1715, 0.0884, 0.8126], ["Ba", 0.7954, 0.7857, 0.54], ["O", 0.4323, 0.4708, 0.5722], ["O", 0.3602, 0.8079, 0.555], ["O", 0.0712, 0.0523, 0.424], ["Ba", 0.2725, 0.4669, 0.8665], ["La", 0.8784, 0.358, 0.7176], ["La", 0.5171, 0.7464, 0.8553], ["La", 0.092, 0.1661, 0.8661], ["Ba", 0.0004, 0.9236, 0.6237], ["Ba", 0.6193, 0.5274, 0.7463], ["Ba", 0.2193, 0.0465, 0.6999], ["Ba", 0.1822, 0.1791, 0.5158], ["O", 0.8651, 0.4426, 0.773], ["La", 0.8493, 0.9998, 0.7047], ["O", 0.61, 0.1758, 0.517], ["La", 0.2468, 0.4727, 0.5831], ["O", 0.1161, 0.6154, 0.4075], ["O", 0.0789, 0.2232, 0.9682], ["O", 0.8408, 0.9594, 0.4939], ["O", 0.5601, 0.2969, 0.757], ["O", 0.4974, 0.7206, 0.6256], ["O", 0.4398, 0.0232, 0.5964], ["Ba", 0.0741, 0.7887, 0.836], ["La", 0.3437, 0.1788, 0.6187], ["Ba", 0.2941, 0.8187, 0.9187], ["La", 0.7523, 0.2488, 0.9349], ["Ba", 0.3315, 0.6166, 0.7726], ["O", 0.7203, 0.4402, 0.6892], ["O", 0.4103, 0.6313, 0.8913], ["O", 0.5347, 0.2479, 0.625], ["La", 0.6683, 0.1386, 0.7779], ["O", 0.7729, 0.2852, 0.44], ["O", 0.0268, 0.2963, 0.8241], ["Ba", 0.8204, 0.1577, 0.5256], ["Ba", 0.8195, 0.3278, 0.8409], ["O", 0.3852, 0.0425, 0.7466], ["Ba", 0.5217, 0.6571, 0.5625], ["O", 0.0195, 0.9879, 0.8818], ["O", 0.1076, 0.6371, 0.9733], ["O", 0.8823, 0.3469, 0.9834], ["O", 0.2118, 0.0305, 0.6317], ["Ba", 0.0549, 0.6199, 0.6441], ["La", 0.6984, 0.9359, 0.457], ["Ba", 0.5192, 0.2438, 0.4607], ["O", 0.0315, 0.9942, 0.737], ["O", 0.5818, 0.6938, 0.9663], ["O", 0.6607, 0.9564, 0.6765], ["O", 0.9459, 0.8164, 0.6837], ["La", 0.2706, 0.2362, 0.9523], ["O", 0.258, 0.2446, 0.8921], ["O", 0.1365, 0.5809, 0.7377], ["La", 0.1773, 0.7615, 0.5373], ["La", 0.3201, 0.9729, 0.8012], ["O", 0.2623, 0.7782, 0.4431], ["Ba", 0.0145, 0.0041, 0.9503], ["O", 0.7422, 0.5632, 0.5658], ["O", 0.7033, 0.8054, 0.8652], ["La", 0.9809, 0.25, 0.4414], ["La", 0.3331, 0.8695, 0.6149], ["O", 0.2164, 0.8122, 0.7836], ["Ba", 0.0032, 0.8429, 0.4628], ["O", 0.6661, 0.2046, 0.8842], ["La", 0.2658, 0.9851, 0.4481], ["Ba", 0.5229, 0.3232, 0.6865], ["Ba", 0.7983, 0.4468, 0.6211], ["O", 0.177, 0.2826, 0.4463], ["O", 0.9215, 0.2677, 0.8988], ["O", 0.0202, 0.477, 0.5954], ["O", 0.8269, 0.1721, 0.7385], ["O", 0.9253, 0.8047, 0.964], ["O", 0.9864, 0.6987, 0.5124], ["Ba", 0.1755, 0.5096, 0.4641], ["Ba", 0.4683, 0.9894, 0.5297], ["O", 0.2987, 0.2492, 0.6789], ["La", 0.1977, 0.4132, 0.6995], ["O", 0.3458, 0.8396, 0.6827], ["O", 0.2477, 0.5348, 0.6483], ["O", 0.5432, 0.6761, 0.8007], ["O", 0.9692, 0.4465, 0.4273], ["Ba", 0.9444, 0.4961, 0.5367], ["O", 0.0088, 0.4049, 0.6723], ["O", 0.3917, 0.9034, 0.8602], ["O", 0.6216, 0.0984, 0.4134], ["O", 0.6694, 0.958, 0.757], ["O", 0.6457, 0.1642, 0.9845], ["O", 0.247, 0.4411, 0.9492], ["O", 0.9863, 0.278, 0.4996], ["O", 0.3599, 0.1145, 0.4811], ["O", 0.5615, 0.716, 0.7098], ["Ba", 0.7034, 0.7642, 0.6491], ["O", 0.8117, 0.2634, 0.5875], ["O", 0.2481, 0.0259, 0.949], ["O", 0.1706, 0.9456, 0.4996], ["O", 0.797, 0.0408, 0.9436], ["O", 0.5621, 0.5275, 0.4312], ["O", 0.7947, 0.885, 0.5987], ["O", 0.2983, 0.4169, 0.8], ["Ba", 0.7406, 0.7898, 0.7928], ["La", 0.4035, 0.6491, 0.6741], ["Ba", 0.4919, 0.51, 0.9445], ["Ba", 0.0174, 0.4267, 0.9354], ["Ba", 0.0204, 0.2567, 0.6208], ["La", 0.0611, 0.4649, 0.7894], ["O", 0.7315, 0.4842, 0.9433], ["O", 0.4004, 0.4922, 0.7161], ["Ba", 0.6912, 0.0795, 0.6195], ["La", 0.3792, 0.2604, 0.7752], ["O", 0.8278, 0.1277, 0.815], ["La", 0.0041, 0.1493, 0.777], ["La", 0.0626, 0.7842, 0.7385], ["O", 0.2119, 0.5662, 0.5293], ["O", 0.9489, 0.7642, 0.7842], ["O", 0.8702, 0.913, 0.4078], ["O", 0.1134, 0.5766, 0.84], ["Ba", 0.487, 0.7254, 0.4518], ["Ba", 0.7675, 0.5187, 0.442], ["O", 0.4649, 0.1437, 0.8144], ["Ba", 0.7582, 0.7205, 0.9323], ["O", 0.721, 0.744, 0.4365], ["O", 0.1486, 0.7742, 0.5978], ["La", 0.5189, 0.9072, 0.7157]]}, "definitions": "The barrier for holes is the channel's valence edge less the insulator's, and that for electrons is the insulator's conduction edge less the channel's. By our own rule, the glass's valence edge passes over one filled level for every 20 anions, which in oxides usually puts it 0.2 to 0.7 eV under the highest, and with nitrogen can put it further. Its conduction edge passes over up to as many empty levels that are spread over fewer than ten atoms.", "run_times": ["r²SCAN and HSE06 on the channel's crystal in our DFT code (8 atoms): 279 s on 16 vCPUs (AMD EPYC).", "melt, quench and vibrations of the glass with PET-MAD, 6 runs (88 atoms): 822 to 1,468 s each on 4 vCPUs (AMD EPYC, Intel Xeon).", "r²SCAN relaxation of the glass in our DFT code, 6 runs (88 atoms): 167 to 626 s each on 16 vCPUs (AMD EPYC, Intel Xeon).", "levels of the glass in our DFT code, once with HSE06 and twice with dielectric-dependent PBE0, 6 runs (88 atoms): 311 to 459 s each on 16 vCPUs (AMD EPYC, Intel Xeon).", "melt and quench of the insulator on the channel with PET-MAD, 10 runs (221 atoms): 669 to 2,112 s each on 16 vCPUs (AMD EPYC, Intel Xeon).", "r²SCAN relaxation of the stack in our DFT code, 10 runs (221 atoms): 348 to 689 s each on 16 vCPUs (AMD EPYC, Intel Xeon)."]}